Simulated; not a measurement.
{"formula": "Mg4Ni", "space_group": "I4/m", "property": "relaxed structure and formation energy", "method": {"name": "r²SCAN", "program": "dft", "known_error": "On alloys and other crystals with few anions or none in our tests, it missed measured formation enthalpies by 0.05 eV per atom and volumes by 1.5% on average. Its competing phases and elements may have used one too. Put on one zero, their energies agreed within 0.13 meV per atom in nine of ten, but about one magnetic run in fifty ended in another state."}, "notes": ["A learned potential took the relaxation's first steps, and DFT finished it. No distortion of lower symmetry was looked for, except any that an order of spins or orbitals brings, so the crystal may be unstable against one.", "The hull is built from a list of measured and predicted phases of these elements, in the same method. Most of those were relaxed by a learned potential and then loosely by DFT, which in a few left the potential's cell as it was.", "In our tests the cohesive energies of 22 transition metals missed by 0.4 eV per atom on average, and a compound carries its elements' errors in proportion.", "The states at the Fermi level are averaged over about 0.1 eV.", "The formation energy is relative to hcp Mg and ferromagnetic fcc Ni.", "Our list of phases has no other structure of this formula, so none was compared."], "values": {"formation_energy_eV_per_atom": -0.053, "energy_above_hull_meV_per_atom": 21, "cohesive_energy_eV_per_atom": 2.35, "band_gap_eV": 0.0, "states_at_fermi_level_per_eV_per_atom": 0.33, "unenhanced_sommerfeld_coefficient_mJ_per_K2_per_mol_of_atoms": 0.77, "density_g_per_cm3": 2.79, "volume_Å3_per_atom": 18.59, "magnetic_order": "none", "dimensions_of_bonding": 3, "is_polar": false, "nearest_neighbours_Å": {"Mg–Ni": 2.65}, "neighbours": {"Mg": "2 Ni at 2.65 Å (73° apart) and 10 Mg at 3.00 to 3.17 Å [distorted anticuboctahedron]", "Ni": "8 Mg at 2.65 Å [cube]"}, "shortest_distances_of_other_pairs_Å": {"Ni–Ni": 3.17}, "lowest_mixture_of_other_formulas": [{"formula": "Mg2Ni", "space_group": "P6_222", "share_of_atoms": 0.6, "formation_energy_eV_per_atom": -0.123, "structure_is_from": "the Materials Project"}, {"formula": "Mg", "share_of_atoms": 0.4}], "energy_above_that_mixture_meV_per_atom": 21}, "structure": {"cell": {"a": 7.66, "c": 3.168}, "sites": [["Mg", "8h", 0.2334, 0.4237, 0], ["Ni", "2a", 0, 0, 0]], "relaxed_in": "r²SCAN", "before_relaxation": {"source": "a calculated one from the Alexandria database", "space_group": "I4/m", "cell": {"a": 7.707, "c": 3.189}, "sites": [["Mg", "8h", 0.2334, 0.424, 0], ["Ni", "2a", 0, 0, 0]]}}, "notes_on_the_results": {"notes": ["The relaxed crystal is itself among the listed phases, one from Alexandria.", "No lower state came from starting with parallel or opposed spins."]}, "run_times": {"relaxation_and_ground_state": ["The learned potential PET-OMat, first guess at the structure, which DFT may not use (5 atoms): 8 s on 4 vCPUs (AMD EPYC).", "r²SCAN single point, 8 runs: from 5 s (5 atoms, 384 k-points, light settings) to 17 s (5 atoms, 375 k-points, spin-polarised, light settings) on 4 vCPUs (AMD EPYC), summing to 76 s.", "r²SCAN single point, 2 runs (10 atoms, 192 k-points, spin-polarised, light settings): 10 to 11 s each on 16 vCPUs (AMD EPYC).", "r²SCAN relaxation (5 atoms, 648 k-points, 5 steps): 12 s on 16 vCPUs (AMD EPYC).", "r²SCAN single point with band energies (5 atoms, 648 k-points, bands at 317 k-points): 17 s on 4 vCPUs (AMD EPYC).", "Together these used 16 vCPU-minutes."]}}